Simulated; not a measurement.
{"film": "amorphous In–Ga–Zn oxide (In:Ga:Zn = 5:1:6)", "defect": "an oxygen vacancy", "method": "Plane-wave PAW DFT in VASP 6.6.1, with the potentials In_d, Ga_d_GW, Zn, O and H, at 450 eV, in a periodic amorphous cell of about 72 metal atoms, made self-consistent at the one k-point (¼, ¼, ¼). Each run begins with a rough one in PBEsol, which in a charged cell gives a BRMIX warning, as it starts from neutral atoms. Every run is a single point at a structure that r²SCAN relaxed in our DFT code, in a cell that a learned potential had quenched. A defect's structure is a minimum from a search about one site. It needn't be the lowest there, nor its charge the stable one. The cell has one defect for about 100 O, and a uniform background cancels any charge. Its O are matched to the perfect film's by the least movement, which also names any vacant site, and a distance from the defect is from the nearest of that site and its H. r²SCAN and LAK are meta-GGAs, and HSE06 is a screened hybrid. A hyperfine coupling, as ESR or ENDOR sees it, is between the cell's one unpaired electron and a nucleus, with the atoms at rest, scalar relativity and no spin–orbit coupling. It has an isotropic (Fermi contact) part and a dipolar one, and its principal values include both. The core's polarisation is included for O, and left out for the metals. The nuclear g-factors are 5.586 for ¹H, −0.758 for ¹⁷O, 1.231 for ¹¹⁵In, 1.344 for ⁶⁹Ga and 0.350 for ⁶⁷Zn, from PySCF's table. An atom's spin is that within its own sphere, so the atoms' spins add up to less than one, and H's small sphere holds only about 37% of a neutral H atom's. The spread is the share of the atoms over which the spin lies, by the participation ratio of their spins' sizes. The pattern's standard deviation is that in field of all the ESR lines together, resolved splittings included, from the couplings of all the cell's In, Ga and H, taken as those isotopes, over all directions, at a g of 2 and in a much greater field. It isn't one line's width, and where one nucleus gives most of it, ESR may see separate lines. In, Ga and Zn count as bonded to O within 2.65, 2.35 and 2.5 Å, and to H within 2.45, 2.2 and 2.25, and H to O within 1.3.", "film's_making": "The film is modelled by 7 cubic, periodic and stoichiometric cells of 162 atoms, with no surface and no hydrogen of their own. A learned potential cooled each from a melt, at 10 K/ps from 1,900 to 700 K, at no pressure. 1 more of this film's cells was dropped for beginning to crystallise. r²SCAN relaxed the cells to zero pressure, though a cube keeps a shear stress of about 1 GPa, and aged them: it put a vacancy (neutral, and +2) or a proton at each O, or a hydride beside each metal atom, relaxed, undid that and relaxed again, and kept any form that was over 0.04 eV lower with no O–O or metal–metal bond. A wider search can still find lower ones. A sputtered or ALD film isn't made so, and its structure may differ.", "known_errors": "Such a form is almost never the stable one, and many sites have none. Of about 2,100, 99% lay over the mean of the two neighbouring charges in HSE06, and a neutral H atom by 1.7 to 3.2 eV. In eight small radicals in r²SCAN, each element's largest principal values were on average within 3% of those of PySCF with all electrons. In another, whose spin lies in a p orbital of O, r²SCAN's isotropic part there was 50% too large, and HSE06's 4%. At a Zn with spin in its d shell, the core's term that is left out can exceed the isotropic coupling. In six defects' cells in r²SCAN, four k-points moved the largest isotropic coupling by at most 3%, though in three the gap closed, so a larger cell, which wasn't tried, might not hold the electron so. LAK's and HSE06's values are at r²SCAN's structure, and would differ at their own. No second code has repeated a film.", "lab_check": "Against the largest principal values at ten nuclei, of interstitial Zn in ZnSe, H in CaF₂, muonium in MgO and the radicals ZnH, GaO and InO, HSE06's median miss was 5%, with eight within 30%, which passes our bars of 15% and three quarters. r²SCAN's was 5%, and LAK's 6%. But the only Ga and In among them, in GaO and InO, were 46 and 68% too small in HSE06, 30 and 44% in r²SCAN, and 10 and 12% in LAK. We found no measured coupling of a vacancy, or in a film.", "series": "Hyperfine couplings: oxygen vacancies in amorphous In–Ga–Zn oxide (In:Ga:Zn = 5:1:6)", "cell": {"name": "cell 3, site 73", "atoms_with_no_defect": "In30 Ga6 Zn36 O90", "side_Å": 12.78, "film's_density_g/cm³": 6.14}, "charge": "+1", "metals_about_the_vacant_site_in_the_perfect_film": "InGaZn", "atoms_within_4_Å_of_the_defect_or_described_below,_by_their_numbers_in_this_cell,_xyz_in_Å": "the vacant site: 0.00 0.00 0.00; Zn 60: 0.15 1.46 0.92; Ga 33: 1.58 -0.88 0.42; O 154: -0.39 -1.02 -1.84; O 111: -0.40 2.32 -0.88; In 22: -1.22 0.85 -2.29; O 94: 0.80 -2.54 0.68; O 125: -1.19 1.73 2.26; O 126: 1.86 2.22 1.05; O 149: -2.26 -2.14 0.40; O 101: 2.99 -0.86 -0.81; Zn 57: -0.82 -2.70 1.63; Zn 52: -1.80 -2.31 -1.53; O 153: 2.68 -0.46 1.89; O 104: 0.80 1.04 -3.10; In 3: 1.56 2.59 -1.74; In 26: -3.61 -0.61 0.86; Zn 55: 0.65 -3.60 -1.02; In 13: 1.17 -1.07 -3.48; In 11: -1.89 3.85 -1.11; In 10: 2.35 4.27 1.20", "about_this_form": ["In r²SCAN this form's highest filled level lies over the conduction edge or within 0.6 eV of it, so in a larger cell the band may take its electrons.", "The perfect film here is a lower form of the cell, to which the search for this defect led."], "electrons": "one more than O²⁻, OH⁻, H⁻ and H₂ need", "spin's_spread": {"r²SCAN": 0.056, "LAK": 0.053, "HSE06": 0.044}, "atom_with_the_most_spin_in_its_sphere": {"r²SCAN": "Ga 33", "LAK": "Ga 33", "HSE06": "Ga 33"}, "nuclei,_which_are_any_H_and_the_atoms_with_the_most_spin_or_contact_density": [{"nucleus": "⁶⁹Ga of atom 33", "neighbours": "O at 1.86, 1.87 and 1.88 Å; nearest metal Zn at 2.79 Å", "from_the_defect_Å": 1.86, "in_the_perfect_film": "O at 1.83, 1.87, 1.87 and 1.90 Å; nearest metal In at 3.06 Å", "moved_from_there_Å": 0.13, "spin_in_s,_p_and_d": {"r²SCAN": "0.076 0.085 0.008", "LAK": "0.081 0.088 0.007", "HSE06": "0.085 0.094 0.010"}, "isotropic_coupling_MHz": {"r²SCAN": 1457, "LAK": 1567, "HSE06": 1612}, "principal_values_MHz": {"r²SCAN": [1400, 1402, 1569], "LAK": [1504, 1506, 1692], "HSE06": [1548, 1551, 1736]}}, {"nucleus": "⁶⁷Zn of atom 60", "neighbours": "O at 1.87, 1.91 and 2.07 Å; nearest metal Ga at 2.79 Å", "from_the_defect_Å": 1.74, "in_the_perfect_film": "O at 1.89, 1.90, 1.91 and 2.25 Å; nearest metal Ga at 3.11 Å", "moved_from_there_Å": 0.27, "spin_in_s,_p_and_d": {"r²SCAN": "0.028 0.041 0.016", "LAK": "0.028 0.043 0.015", "HSE06": "0.031 0.044 0.014"}, "isotropic_coupling_MHz": {"r²SCAN": 122, "LAK": 118, "HSE06": 132}, "principal_values_MHz": {"r²SCAN": [111, 116, 139], "LAK": [107, 111, 137], "HSE06": [121, 125, 150]}}, {"nucleus": "¹⁷O of atom 126", "neighbours_(and_how_many_O_each_metal_has)": "Zn at 1.87 Å (3 O), In at 2.11 Å (6 O), In at 2.17 Å (6 O)", "from_the_defect_Å": 3.08, "in_the_perfect_film": "Zn at 1.91 Å (4 O), In at 2.12 Å (6 O), In at 2.22 Å (6 O), In at 2.51 Å (6 O)", "moved_from_there_Å": 0.22, "spin_in_s,_p_and_d": {"r²SCAN": "0.005 0.051 0.000", "LAK": "0.005 0.052 0.000", "HSE06": "0.005 0.049 0.000"}, "isotropic_coupling_MHz": {"r²SCAN": -40.5, "LAK": -43.3, "HSE06": -41.7}, "principal_values_MHz": {"r²SCAN": [-30.5, -30.7, -60.4], "LAK": [-33.7, -34.0, -62.1], "HSE06": [-31.8, -32.1, -61.1]}}, {"nucleus": "¹⁷O of atom 94", "neighbours_(and_how_many_O_each_metal_has)": "Ga at 1.86 Å (3 O), Zn at 1.88 Å (3 O), Zn at 2.01 Å (4 O), In at 2.60 Å (6 O)", "from_the_defect_Å": 2.75, "in_the_perfect_film": "Ga at 1.87 Å (4 O), Zn at 1.92 Å (4 O), Zn at 2.03 Å (5 O), In at 2.33 Å (6 O)", "moved_from_there_Å": 0.16, "spin_in_s,_p_and_d": {"r²SCAN": "0.004 0.047 0.000", "LAK": "0.004 0.053 0.000", "HSE06": "0.005 0.048 0.000"}, "isotropic_coupling_MHz": {"r²SCAN": -38.1, "LAK": -40.2, "HSE06": -40.3}, "principal_values_MHz": {"r²SCAN": [-28.4, -28.7, -57.1], "LAK": [-30.1, -30.6, -59.8], "HSE06": [-30.2, -30.6, -60.1]}}, {"nucleus": "¹¹⁵In of atom 10", "neighbours": "O at 2.11, 2.14, 2.16, 2.20, 2.26 and 2.28 Å; nearest metal Zn at 2.90 Å", "from_the_defect_Å": 5.02, "in_the_perfect_film": "O at 2.12, 2.13, 2.17, 2.20, 2.21 and 2.29 Å; nearest metal Zn at 2.87 Å", "moved_from_there_Å": 0.14, "spin_in_s,_p_and_d": {"r²SCAN": "0.003 0.003 0.002", "LAK": "0.003 0.003 0.001", "HSE06": "0.003 0.003 0.001"}, "isotropic_coupling_MHz": {"r²SCAN": 91.9, "LAK": 86.4, "HSE06": 84.0}, "principal_values_MHz": {"r²SCAN": [87.8, 88.2, 99.7], "LAK": [82.1, 82.4, 94.7], "HSE06": [79.9, 80.2, 92.0]}}, {"nucleus": "¹¹⁵In of atom 11", "neighbours": "O at 2.09, 2.14, 2.16, 2.22 and 2.24 Å; nearest metal In at 3.30 Å", "from_the_defect_Å": 4.43, "in_the_perfect_film": "O at 2.04, 2.09, 2.13, 2.30 and 2.31 Å; nearest metal In at 3.37 Å", "moved_from_there_Å": 0.15, "spin_in_s,_p_and_d": {"r²SCAN": "0.003 0.001 0.001", "LAK": "0.003 0.001 0.000", "HSE06": "0.003 0.001 0.000"}, "isotropic_coupling_MHz": {"r²SCAN": 100, "LAK": 76, "HSE06": 81}, "principal_values_MHz": {"r²SCAN": [98, 99, 103], "LAK": [75, 75, 79], "HSE06": [79, 79, 84]}}], "ESR_pattern's_standard_deviation_mT": {"whole": {"r²SCAN": 61.2, "LAK": 64.4, "HSE06": 66.3}, "without_the_nucleus_that_adds_most": {"r²SCAN": 18.7, "LAK": 14.8, "HSE06": 15.4}}, "run_times": ["r²SCAN single point with spin, and hyperfine couplings, in VASP (161 atoms): 2,064 s on 16 vCPUs (AMD EPYC).", "LAK single point with spin, and hyperfine couplings, in VASP (161 atoms): 1,365 s on 16 vCPUs (Intel Xeon).", "HSE06 single point with spin, and hyperfine couplings, in VASP (161 atoms): 4,399 s on 32 vCPUs (AMD EPYC)."]}